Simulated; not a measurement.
{"formula": "RbKTe", "space_group": "F-43m", "property": "relaxed structure and formation energy", "method": {"name": "r²SCAN+rVV10", "program": "dft"}, "notes": ["A learned potential took the relaxation's first steps, and DFT finished it. No distortion of lower symmetry was looked for, except any that an order of spins or orbitals brings, so the crystal may be unstable against one.", "The values with spin–orbit coupling rest on a further run, with no atom moved. All the others leave it out.", "The hull is built from a list of measured and predicted phases of these elements, in the same method. Most of those were relaxed by a learned potential and then loosely by DFT, which in a few left the potential's cell as it was.", "The formation energy is relative to bcc Rb, bcc K and trigonal Te.", "The gap in r²SCAN+rVV10 is typically 20 to 30% too narrow, by our tests.", "With spin–orbit coupling a gap in r²SCAN+rVV10 is usually too narrow, so it needn't be nearer the real one than the gap without."], "values": {"formation_energy_eV_per_atom": -1.189, "energy_above_hull_meV_per_atom": 36, "cohesive_energy_eV_per_atom": 2.61, "band_gap_eV": 2.36, "gap_is_direct": false, "least_direct_gap_eV": 2.5, "density_g_per_cm3": 2.92, "volume_Å3_per_atom": 47.85, "magnetic_order": "none", "formation_energy_with_spin_orbit_eV_per_atom": -1.184, "band_gap_with_spin_orbit_eV": 2.17, "least_direct_gap_with_spin_orbit_eV": 2.31, "dimensions_of_bonding": 3, "is_polar": false, "nearest_neighbours_Å": {"K–Te": 3.6, "Rb–Te": 3.6}, "neighbours": {"Rb": "4 Te at 3.60 Å [RbTe₄ tetrahedron]", "K": "4 Te at 3.60 Å [KTe₄ tetrahedron]", "Te": "4 K at 3.60 Å and 4 Rb at 3.60 Å [TeK₄Rb₄ cube]"}, "lowest_mixture_of_other_formulas": [{"formula": "K2Te", "space_group": "Fm-3m", "share_of_atoms": 0.5, "formation_energy_eV_per_atom": -1.205, "structure_is_from": "the Materials Project"}, {"formula": "Rb2Te", "space_group": "Pnma", "share_of_atoms": 0.5, "formation_energy_eV_per_atom": -1.198, "structure_is_from": "the Materials Project"}], "energy_above_that_mixture_meV_per_atom": 12}, "structure": {"cell": {"a": 8.311}, "sites": [["Rb", "4a", 0, 0, 0], ["K", "4b", 0.5, 0.5, 0.5], ["Te", "4c", 0.25, 0.25, 0.25]], "relaxed_in": "r²SCAN+rVV10", "before_relaxation": {"source": "a calculated one from the Open Quantum Materials Database", "space_group": "F-43m", "cell": {"a": 8.414}, "sites": [["Rb", "4a", 0, 0, 0], ["K", "4b", 0.5, 0.5, 0.5], ["Te", "4c", 0.25, 0.25, 0.25]]}}, "notes_on_the_results": {"notes": ["The crystal lies 36 meV per atom above another structure of this formula, one built by analogy in space group Pnma. That structure has a formation energy of −1.225 eV per atom and 43.0 Å³ per atom, and is listed with 12 atoms in its primitive cell. On its own mesh of k-points, that structure's gap is 2.4 eV in r²SCAN+rVV10.", "No moments survive from a start with parallel spins.", "The band gap is indirect, from X to Γ. The least direct gap lies at Γ."], "on_the_method": {"known_error": "On compounds with a large volume per atom in our tests, it missed measured formation enthalpies by 0.06 eV per atom and volumes by 1.7% on average. Its competing phases and elements may have used any of our builds. Put on one zero, their energies agreed within 0.13 meV per atom in nine of ten, but about one magnetic run in fifty ended in another state."}}, "run_times": {"relaxation_and_ground_state": ["The learned potential PET-MAD, first guess at the structure, which DFT may not use (3 atoms): 11 s on 4 vCPUs (AMD EPYC).", "r²SCAN+rVV10 single point, 2 runs (3 atoms, 4×4×4 k-mesh): 6 s and 14 s (spin-polarised) on 4 vCPUs (Intel Xeon).", "r²SCAN+rVV10 relaxation, 2 runs (3 atoms): 8 s (4×4×4 k-mesh, 4 steps) and 9 s (7×7×7 k-mesh, 2 steps) on 4 vCPUs (Intel Xeon).", "r²SCAN+rVV10 single point with band energies, 2 runs (3 atoms, 4×4×4 k-mesh): 5 s (bands at 33 k-points) and 7 s (bands at 12 k-points) on 4 vCPUs (Intel Xeon).", "r²SCAN+rVV10+SOC single point with band energies (3 atoms, 4×4×4 k-mesh, bands at 8 k-points): 10 s on 4 vCPUs (Intel Xeon).", "r²SCAN+rVV10+SOC single point with band energies (3 atoms, 4×4×4 k-mesh, with a search for the band edges over many further k-points): 5 s on 16 vCPUs (Intel Xeon).", "Together these used 6.0 vCPU-minutes."]}}